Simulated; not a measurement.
{"formula": "C16H28CoN10O10", "space_group": "P-1", "property": "refractive index and optical absorption", "method": {"name": "r²SCAN+rVV10 by independent particles, moved to HSE06's gap, without excitons, local fields, phonons or spin–orbit coupling", "program": "dft", "known_error": "We have no test on magnets, and in our tests on 54 other crystals with direct gaps over 1.2 eV, it missed the refractive index measured below the gap by 3% on average."}, "notes": ["The onsets share the error of HSE06's gap. In our tests on 44 magnetic insulators of 3d metals, HSE06 missed the measured gap, mostly an edge of absorption, by 0.7 eV on average, and was usually too wide.", "Coordinates of k are in the reciprocal axes of the conventional cell.", "The remaining notes are on the crystal's structure and ground state.", "Without a U, the gap in r²SCAN+rVV10 of a compound with moments on an open d shell can be several times too narrow.", "r²SCAN+rVV10 can choose the wrong magnetic order, or give one to a crystal that really has none."], "caution": "Some of these results are doubtful; see the notes after them.", "values": {"refractive_index_at_long_wavelengths": 1.59, "electronic_permittivity": 2.52, "refractive_index_at_589_nm": 1.6, "refractive_index_at_589_nm_by_polarisation": {"at 20° from a": 1.53, "at 47° from b": 1.62, "at 44° from b": 1.65}, "birefringence_at_long_wavelengths": 0.122, "birefringence_at_589_nm": 0.128, "abbe_number": 64, "onset_of_direct_absorption_at_1_per_μm_eV": 6.24, "onset_above_band_gap_eV": 1.52, "onset_of_direct_absorption_at_10_per_μm_eV": 7.65, "direct_absorption_at_589_nm_per_μm": 0, "efficiency_of_an_ideal_solar_cell_0.5_μm_thick_by_direct_absorption_percent": 0.0}, "structure": {"cell": {"a": 7.48, "b": 8.971, "c": 9.062, "alpha": 95.72, "beta": 107.04, "gamma": 95.85}, "sites": [["Co", "1a", 0, 0, 0], ["C", "2i", 0.0702, 0.8582, 0.3107], ["C", "2i", 0.1411, 0.7916, 0.5823], ["C", "2i", 0.246, 0.0735, 0.3506], ["C", "2i", 0.2566, 0.6649, 0.5982], ["C", "2i", 0.2755, 0.0234, 0.4924], ["C", "2i", 0.4016, 0.6377, 0.7224], ["C", "2i", 0.435, 0.3138, 0.8609], ["C", "2i", 0.4512, 0.6012, 0.228], ["O", "2i", 0.0098, 0.5441, 0.8179], ["O", "2i", 0.1108, 0.2268, 0.057], ["O", "2i", 0.247, 0.9578, 0.9468], ["O", "2i", 0.3083, 0.3762, 0.8972], ["O", "2i", 0.4776, 0.1861, 0.892], ["N", "2i", 0.1173, 0.9696, 0.2377], ["N", "2i", 0.1629, 0.8866, 0.465], ["N", "2i", 0.2128, 0.5412, 0.4886], ["N", "2i", 0.3209, 0.4396, 0.5381], ["N", "2i", 0.4365, 0.498, 0.6796], ["H", "2i", 0.0294, 0.2421, 0.7421], ["H", "2i", -0.0078, 0.7447, 0.55], ["H", "2i", 0.0497, 0.3052, 0.1015], ["H", "2i", 0.0577, 0.4894, 0.2933], ["H", "2i", 0.1291, 0.5038, 0.8415], ["H", "2i", 0.1804, 0.2776, 0.9951], ["H", "2i", 0.1755, 0.8633, 0.6939], ["H", "2i", 0.3042, 0.1781, 0.3232], ["H", "2i", 0.3313, 0.9016, 0.0178], ["H", "2i", 0.3264, 0.0468, 0.9333], ["H", "2i", 0.364, 0.0701, 0.6081], ["H", "2i", 0.3242, 0.5355, 0.1455], ["H", "2i", 0.4088, 0.6806, 0.306], ["H", "2i", 0.4765, 0.703, 0.834]], "relaxed_in": "r²SCAN+rVV10", "starting_structure": "a measured one from the Crystallography Open Database"}, "ground_state": {"method": "r²SCAN+rVV10", "program": "dft", "energy_above_hull_meV_per_atom": 192, "magnetic_order": "ferromagnetic", "kind_of_order_is_decided_in_this_method": false}, "notes_on_the_results": {"notes": ["Every transition is moved up by 2.84 eV, which makes the least direct gap 4.72 eV, as in HSE06. That is also its band gap.", "The transition across r²SCAN+rVV10's least direct gap, at the zone-boundary point k = (0, 0.5, −0.5), is forbidden or nearly so: its Kane energy 2|p|²/m is under 0.01 eV. No transition at that point up to 3.0 eV higher has a mean Kane energy of 1 eV.", "Direct absorption that is under 1 per μm, but can still matter in a thick piece, begins at the least direct gap of 4.72 eV.", "Some polarisation reaches 1 per μm at 6.22 eV, and at 7.09 eV all of them do, a spread of 0.88 eV. The first polarisation lies at 31° from c and the last at 7° from a, 84° apart. In between, the strongest absorption falls back to 0.95 per μm, at 6.83 eV.", "Up to 12 eV, the mean ε₂, smoothed by 0.1 eV, has peaks of 2.5 at 8.0 eV and 3.0 at 9.3 eV.", "The shift exceeds the gap that it corrects, so the strength of the absorption near the edge is uncertain. Where that absorption is strong, the index is uncertain too, even at long wavelengths. In a magnet one shift for all transitions is crude, and those within an ion's own shell, which colour many such crystals, are missing.", "The remaining notes are on the crystal's structure and ground state.", "Its volume ends 7% smaller than in the measured structure from which it began. The calculation leaves out thermal and zero-point expansion.", "The magnetic order is undecided, since the lowest states are too close to rank with confidence. The spins lie 7.5 Å or more apart and hardly couple, so they would be paramagnetic at all but the lowest temperatures."]}, "run_times": {"this_property": ["HSE06 single point with band energies (65 atoms, 18 k-points, bands at 9 k-points, spin-polarised): 3.6 min on 32 vCPUs (Intel Xeon).", "r²SCAN+rVV10 single point with independent-particle optics (65 atoms, 72 k-points, 263 bands, k·p interpolation between the k-points, spin-polarised): 4.6 min on 16 vCPUs (Intel Xeon).", "r²SCAN+rVV10 single point with independent-particle optics (65 atoms, 72 k-points, 1 k-point for the optics, 87 empty bands, spin-polarised): 5.6 min on 16 vCPUs (Intel Xeon).", "Together these used 4.6 vCPU-hours."]}}